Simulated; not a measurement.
{"formula": "ZrVCo2", "space_group": "Pnma", "property": "magnetic ground state among collinear orders", "method": {"name": "r²SCAN", "program": "dft", "known_error": "On metals of V to Ni other than oxides and halides in our tests, it told rightly whether a magnet has a net moment or is an antiferromagnet in 82 of 96, made strong magnets' net moments 14% too large on average, and gave moments to 13 of 22 that have no magnetic order. Its competing phases and elements may have used any of our builds. Put on one zero, their energies agreed within 0.13 meV per atom in nine of ten, but about one magnetic run in fifty ended in another state."}, "notes": ["The moments are spins alone, and a site's is that within a sphere whose radius is about 0.4 of its atom's shortest bond.", "A label such as Co1 counts that element's sites, in the structure's order.", "r²SCAN puts the magnetic metals Cr, Fe and Co too low in energy beside many of their compounds, so one that has been made can seem unstable, most of all where that element is among its competing phases.", "Plain r²SCAN's moments in the antiferromagnetic metals that we tested were about right where the measured ones are large, but 1 to 2 μB too high where those are about 2 μB or less. Plain r²SCAN also gives moments, small or large, to many metals that have no magnetic order."], "caution": "Some of these results are doubtful; see the notes after them.", "structure": {"cell": {"a": 5.96, "b": 4.154, "c": 8.993}, "sites": [["Zr", "4c", 0.2243, 0.25, 0.1679], ["V", "4c", 0.4449, 0.25, 0.8831], ["Co", "4c", 0.0466, 0.25, 0.8742], ["Co", "4c", 0.2295, 0.25, 0.4534]], "relaxed_in": "r²SCAN", "starting_structure": "a calculated one from the Alexandria database"}, "values": {"magnetic_order": "antiferromagnetic", "kind_of_order_is_decided_in_this_method": false, "net_moment_μB_per_formula_unit": 0.0, "site_moments_μB": {"V": [0.12, -0.12], "Co1": [0.75, -0.75]}, "list_of_orders": [{"order": "spins opposed in half of the Co1–Co1 pairs at 3.20 Å, all at 3.64 Å and all at 7.46 Å (0.5 μB on Co)", "energy_meV_per_magnetic_atom": -1.2}, {"order": "the ground state's order (spins opposed in half of the Co1–Co1 pairs at 3.20 Å, all at 3.64 Å and none at 7.46 Å)", "energy_meV_per_magnetic_atom": -1.2}, {"order": "spins opposed in half of the Co1–Co1 pairs at 3.20 Å, none at 3.64 Å and all at 7.46 Å (0.4 μB on Co)", "energy_meV_per_magnetic_atom": -0.7}, {"order": "spins opposed in half of the Co1–Co1 pairs at 3.20 Å, half at 3.64 Å and half at 7.46 Å (0.4 μB on Co)", "energy_meV_per_magnetic_atom": -0.4}, {"order": "no moments", "energy_meV_per_magnetic_atom": 0}]}, "ground_state": {"method": "r²SCAN", "program": "dft", "energy_above_hull_meV_per_atom": 166}, "notes_on_the_results": {"notes": ["By their coarse meshes of k-points, the list's energies can be several meV off.", "The magnetic order is undecided, since the lowest states are too close to rank with confidence. The values are for one of them. Spins are opposed in half of the Co1–Co1 pairs at 3.12 Å and in all at 3.72 Å. The spins form (011) layers 0.9 to 2.8 Å apart, two up and two down. Only some starts reach its moments, and DFT often gives such a metal moments that the real one lacks, so this one's may not be real.", "This is the lowest state found from 15 collinear starts. The list's distances and energies, per magnetic atom, are from rougher runs with fewer k-points, on the structure relaxed from parallel spins. With the two compared states relaxed and with the full k-points, this state lies 3.9 meV per magnetic atom below the state without moments. The order that is lowest in the list ends 0.9 meV per magnetic atom above this one. The list leaves out further states, from −0.1 up. The atoms that count as magnetic here are half of the Co."]}}